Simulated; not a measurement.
{"title": "Ca dissolved in Ti", "series": ["Ca in elemental metals, on the host's site", "Guests in Ti, on the host's site"], "method": "Plane-wave PAW DFT in our DFT code, in a neutral periodic cell of the ideal crystal, of fixed size, at 0 K, with no zero-point energy or spin–orbit coupling. The learned potential PET-OMat-S 1.0 proposed starting structures, and gives none of the values. r²SCAN relaxed them with quicker settings: a 2×2×2 k-mesh, a smearing of 0.2 eV, coarser grids, larger cores for a host's late metals, and plane waves that fade out around 390 eV. r²SCAN's energies are single points at those structures, on a 6×6×5 mesh (interpolated from a coarser one) with that cutoff at 390 eV and a search for lower electronic and magnetic states, and are extrapolated from a smearing of 0.1 eV to none. PBEsol, RPBE and optB86b-vdW gave single points on the coarse mesh, with spin only where r²SCAN has moments and with those structures stretched to each one's own lattice, and take r²SCAN's correction for the mesh.", "definitions": "A solution energy is that of putting one guest atom in the crystal, and is positive where that costs energy. The guest comes from face-centred cubic Ca. A removed host atom joins the host. A relaxation volume is by how much the defect would swell the crystal at a fixed shape (which the bulk modulus also assumes), from the cell's pressure. The strain energy is roughly what that swelling would take off the solution energy, and hasn't been taken off. A route's highest saddle includes the making of any vacancy, and so is its activation energy in equilibrium, along its easiest direction. Routes and sites that aren't listed aren't compared, and may be lower.", "known_errors": "These solution energies haven't been checked against measurements. In metals, solutes' activation energies by vacancies were on average 6% off the measured ones, and their differences 74%. That misses our mark for the differences. In tests, a final mesh 1.6 times as dense moved 9 solution energies by 0.03 eV on average (0.9% of their size, and 0.06 eV at most). Cells of twice the size moved 15 solution energies by 0.05 eV on average (1.4% of their size, and 0.19 eV at most). VASP in our DFT code's place moved 9 solution energies by 0.01 eV on average (0.3% of their size, and 0.03 eV at most).", "doubts": ["Some of these results are doubtful; see the notes after them."], "host": {"name": "Ti", "structure": "hexagonal close-packed", "space_group": "P6_3/mmc (194)", "r²SCAN lattice constants, Å": [2.936, 2.936, 4.639], "r²SCAN bulk modulus, GPa": 117, "supercell": "96 sites, at least 11.74 Å from their images"}, "sites": {"on the Ti site": {"solution energy, eV": {"r²SCAN": 2.13, "PBEsol": 1.98, "RPBE": 2.04, "optB86b-vdW": 1.9}, "agreement": "r²SCAN, PBEsol, RPBE and optB86b-vdW put it from 1.90 to 2.13 eV, a spread of 11% of r²SCAN's value.", "in r²SCAN": {"guest's nearest atoms' distances, Å": {"Ti": [2.99, 2.99, 2.99, 2.99, 2.99, 2.99, 3.03, 3.03, 3.03, 3.03, 3.03, 3.03]}, "guest's moment, μB": 0.0, "relaxation volume, Å³": 11.3, "those distances in the perfect crystal, Å": {"Ti": [2.87, 2.87, 2.87, 2.87, 2.87, 2.87, 2.94, 2.94, 2.94, 2.94, 2.94, 2.94]}, "guest's distance from the site, Å": 0.01, "largest move of a host atom, Å": 0.13, "strain energy of the fixed cell, eV": 0.03, "atoms around the guest (x y z from it, Å)": "Ti -1.57 -0.90 -2.38; Ti 0.00 1.81 -2.38; Ti 1.57 -0.91 -2.38; Ti 0.00 1.81 2.38; Ti 1.57 -0.90 2.38; Ti -1.57 -0.90 2.39; Ti -1.51 -2.62 0.00; Ti 1.52 -2.62 0.00; Ti 3.03 0.01 0.00; Ti 1.52 2.63 0.00; Ti -3.03 0.01 0.00; Ti -1.52 2.63 0.00"}}}, "compared": {"each route's highest saddle over the guest on its lowest site, eV": {"by vacancies": {"r²SCAN": 2.52, "PBEsol": 2.44, "RPBE": 2.35, "optB86b-vdW": 2.41}}}, "notes_on_the_results": {"doubts": ["The route by vacancies has doubts, which its own record lists."]}, "run_times": ["r²SCAN relaxation of the perfect supercell, in our DFT code (96 atoms): 96 s on 16 vCPUs (AMD EPYC).", "r²SCAN single points at the full cutoff, on the fine mesh with a search for lower electronic states, and on the coarse mesh, in our DFT code (96 atoms): 514 s on 16 vCPUs (AMD EPYC).", "single points in PBEsol, RPBE, optB86b-vdW, in our DFT code (96 atoms): 118 s on 8 vCPUs (AMD EPYC).", "relaxations of a reference crystal or molecule in each functional, in our DFT code, 4 runs (2 to 4 atoms): 6 to 15 s each on 8 vCPUs (AMD EPYC, Intel Xeon 6975P-C).", "a search for single sites' forms with the learned potential PET-OMat-S 1.0, which only proposes structures (96 atoms): 44 s on 4 vCPUs (AMD EPYC).", "r²SCAN relaxations of one site, in our DFT code (96 atoms): 126 s on 8 vCPUs (AMD EPYC 9755).", "r²SCAN single points at the full cutoff, on the fine mesh with a search for lower electronic states, and on the coarse mesh, in our DFT code (96 atoms): 38 s on one H100.", "single points in PBEsol, RPBE, optB86b-vdW, in our DFT code (96 atoms): 10 s on one H100."]}